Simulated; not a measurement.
{"subject": "Diffusion of Cu in place of Al, with one Al vacancy, along the coincidence interface of RhAl(110) with O-terminated α-quartz SiO2(0001)", "series": ["Vacancies, alone or with a guest, diffusing along the coincidence interface of RhAl(110) with O-terminated α-quartz SiO2(0001), in which the moving element changes", "Diffusion of Cu in place of Al, with one Al vacancy, along interfaces of RhAl (CsCl type), in which the liner or cap changes"], "method": "Plane-wave PAW r²SCAN, at a cutoff of 540 eV, with no spin–orbit coupling, zero-point energy, tunnelling or entropy. The periodic cell has 224 sites and one defect, 8.4 Å from its images. Its size is fixed, as are the atoms at its second interface, 12.4 Å away through the RhAl and 11.0 Å on the other side. The perfect crystal's cell has 128 sites, and meshes that are about as dense. The perfect crystal's lowest form was also relaxed in r²SCAN in a cell of 432 sites. That changes its lowest energy by -0.16 eV in r²SCAN, and the segregation energies count from there. PBEsol and RPBE take r²SCAN's change. The perfect crystal's barriers are still the smaller cell's. A learned potential proposed the defect's forms and the hops between them, some of several atoms at once, from 4.5 Å into the RhAl, where heights are negative, to 1.0 Å beyond the interface. The guest wasn't tried on the sites of the SiO2 or inside that, where it may lie lower. An optimiser of ours then relaxed on r²SCAN's forces the forms that might be lowest, and the forms and saddles of the lowest routes, aiming at 0.03 eV/Å, on 3 k-points and with a Gaussian smearing of 0.25 eV. Those runs had no spin. It passed by those of the host's hops that the potential, corrected by the case's DFT results, put about 0.3 eV or more under their route's top. For some lesser hop it found only a path that stays under the route's top, and no saddle. Hops in which atoms pass from site to site in a ring round the cell, or that take an antisite about half its width from the rest of the defect, were left out. Each relaxed hop was traced from end to end, in steps that move no atom by more than about 1 Å, so a short one may have no points but its ends and its top. No frequencies were calculated. Each energy is a single point on 21 k-points, with a search for lower electronic states, extrapolated from a smearing of 0.15 eV. There the program solves a few k-points and interpolates to the rest, and the search's trials take a coarser mesh. The other methods are such single points on r²SCAN's deciding structures, on 21 k-points, scaled to their own volume of RhAl: PBEsol (510 eV, lengths × 0.9977) and RPBE (510 eV, lengths × 1.0142). Lengths, charges and moments are r²SCAN's. A route is a chain of hops that carries Cu on without end, at least partly along the named direction, and its migration barrier is its highest point over that defect's lowest form. A guest and its vacancy or extra atom travel together, within about half the cell's width, so routes on which they part are left out. Of the host's atoms only Al was sent from site to site, so forms and routes with antisites weren't sought, though any that turned up count. They could raise or lower the barrier. Each migration barrier counts from the lowest state in its own cell, so where the interface binds the mover it can have a higher one than the crystal and still carry more.", "known_errors": "In random cases without a gap, a second search, twice as hard and on another potential, changed the easiest direction's value by 0.03 eV on average (2% of the mean value), and by over 0.1 eV in 4 of 32, and the other direction's by 0.02 eV on average (1% of the mean value), and by over 0.1 eV in 3 of 32. In tests, mostly of metals' grain boundaries, a new search in a cell of about twice the area changed the easiest direction's value by 0.15 eV on average (8% of the mean value), and by over 0.1 eV in 7 of 12, and the other direction's by 0.13 eV on average (6% of the mean value), and by over 0.1 eV in 3 of 11. One ordered boundary or interface at 0 K isn't a real one, which is more disordered and has many routes. ", "lab_check": "This sort missed its lab check, of activation energies along wires' interfaces. Differences between liners or caps were off by 0.39 eV, or 128% of their measured size. Real liners and caps are often amorphous, and ours are crystals.", "clean_interface": {"method": "r²SCAN", "surface_cells_of_wire_and_partner": [10, 6], "angle_between_their_shortest_lattice_vectors_deg": 0.0, "wire_strain_percent": 0, "partner_principal_strains_percent": [0.9, -1.1], "wire_thickness_A": 12.4, "partner_thickness_A": 11.0, "wire_atoms_in_a_full_layer": 20, "wire_atoms_added_at_the_interface": 2, "wires_outer_layers": [{"atoms": 2, "spacing_from_the_partners_first_layer_A": 0.04}, {"atoms": 20, "spacing_from_the_partners_first_layer_A": 2.06}], "pairs_across_the_interface": {"Al-O": {"shortest_A": 1.72, "within_2.24_A": {"pairs_per_nm2": 12.8, "mean_A": 1.83}}, "Al-Si": {"shortest_A": 2.69, "within_2.78_A": {"pairs_per_nm2": 0.8, "mean_A": 2.69}}, "Rh-O": {"shortest_A": 2.26, "within_2.5_A": {"pairs_per_nm2": 2.4, "mean_A": 2.31}}, "Rh-Si": {"shortest_A": 3.27}}, "work_of_parting_one_layer_within_the_wire_J_m2": 3.95, "partner": "Every layer of it has distorted, by 0.22 to 1.19 Å.", "found_by": "learned potentials' searches over translations and the number of the wire's formula units, with the lowest forms relaxed in r²SCAN. The orientation and termination were chosen, and the interface was kept sharp.", "antisites": "The clean interface already has Rh on a site of the crystal's Al (1.0 Å from the plane). Sites here are named by their atoms in the clean cell. So a guest or vacancy in such an atom's place is really on the other sublattice, and its binding includes that antisite's removal, while the other element in its place restores the crystal's order."}, "doubts": ["Some of these results are doubtful; see the notes after them."], "in_the_perfect_crystal": [{"defect": "Cu in place of Al, with one Al vacancy", "searched": {"PET-MAD": {"starts": 20, "forms": 5, "paths": 5}, "r²SCAN": {"forms": 5, "paths": 2}}, "forms": [{"form": "A", "Cu": {"neighbours_A": {"Rh": [2.61, 2.61, 2.61, 2.61, 2.61, 2.61, 2.61, 2.61], "Al": [2.93, 2.93, 2.93, 2.94, 2.95, 2.95]}, "next_atom_beyond_those_A": 4.2, "Voronoi_volume_A3": 13.4, "from_the_nearest_Al_site_A": 0.0, "Bader_charge_e": 0.14}, "emptiest_Al_site_before_it_was_emptied": {"neighbours_A": {"Rh": [2.58, 2.58, 2.58, 2.58, 2.58, 2.58, 2.58, 2.58], "Al": [2.98, 2.98, 2.98, 2.98, 2.98, 2.98]}, "next_atom_beyond_those_A": 4.21, "Voronoi_volume_A3": 13.2}, "nearest_atom_to_that_site_now_A": 2.58, "Cu_to_that_A": 6.66, "over_the_lowest_form_eV": {"r²SCAN": 0.0}}, {"form": "B", "Cu": {"neighbours_A": {"Rh": [2.6, 2.6, 2.61, 2.61, 2.61, 2.61, 2.61, 2.61], "Al": [2.91, 2.91, 2.93, 2.93, 2.95, 2.95]}, "next_atom_beyond_those_A": 4.19, "Voronoi_volume_A3": 13.4, "from_the_nearest_Al_site_A": 0.01, "Bader_charge_e": 0.14}, "emptiest_Al_site_before_it_was_emptied": {"neighbours_A": {"Rh": [2.58, 2.58, 2.58, 2.58, 2.58, 2.58, 2.58, 2.58], "Al": [2.98, 2.98, 2.98, 2.98, 2.98, 2.98]}, "next_atom_beyond_those_A": 4.21, "Voronoi_volume_A3": 13.2}, "nearest_atom_to_that_site_now_A": 2.57, "Cu_to_that_A": 4.2, "over_the_lowest_form_eV": {"r²SCAN": 0.06}}, {"form": "C", "Cu": {"neighbours_A": {"Rh": [2.59, 2.61, 2.61, 2.61, 2.61, 2.61, 2.61, 2.62], "Al": [2.92, 2.92, 2.93, 2.95, 2.95, 2.95]}, "next_atom_beyond_those_A": 4.19, "Voronoi_volume_A3": 13.4, "from_the_nearest_Al_site_A": 0.02, "Bader_charge_e": 0.15}, "emptiest_Al_site_before_it_was_emptied": {"neighbours_A": {"Rh": [2.58, 2.58, 2.58, 2.58, 2.58, 2.58, 2.58, 2.58], "Al": [2.98, 2.98, 2.98, 2.98, 2.98, 2.98]}, "next_atom_beyond_those_A": 4.21, "Voronoi_volume_A3": 13.2}, "nearest_atom_to_that_site_now_A": 2.55, "Cu_to_that_A": 5.14, "over_the_lowest_form_eV": {"r²SCAN": 0.08}}, {"form": "D", "Cu": {"neighbours_A": {"Rh": [2.58, 2.58, 2.59, 2.59, 2.62, 2.62, 2.62, 2.62], "Al": [2.92, 2.92, 2.92, 2.92, 2.97]}, "next_atom_beyond_those_A": 4.15, "Voronoi_volume_A3": 13.6, "from_the_nearest_Al_site_A": 0.03, "Bader_charge_e": 0.12}, "emptiest_Al_site_before_it_was_emptied": {"neighbours_A": {"Rh": [2.58, 2.58, 2.58, 2.58, 2.58, 2.58, 2.58, 2.58], "Al": [2.98, 2.98, 2.98, 2.98, 2.98, 2.98]}, "next_atom_beyond_those_A": 4.21, "Voronoi_volume_A3": 13.2}, "nearest_atom_to_that_site_now_A": 2.59, "Cu_to_that_A": 2.95, "over_the_lowest_form_eV": {"r²SCAN": 0.24}}], "main_hops": [{"hop": 1, "between_forms": ["D", "D"], "atoms_that_move_A": [["Cu", 2.93]], "Cu_at_the_top": {"neighbours_A": {"Rh": [2.33, 2.33, 2.33, 2.33]}, "next_atom_beyond_those_A": 3.27, "Voronoi_volume_A3": 17.3, "Bader_charge_e": 0.17}, "top_over_its_two_ends_eV": {"r²SCAN": [2.25, 2.25]}, "top_over_the_lowest_form_eV": {"r²SCAN": 2.49}}], "lowest_route_in_any_direction": {"hops_in_a_repeat": 5, "repeat_A": 2.98, "highest_hop": 1, "migration_barrier_eV": {"r²SCAN": 2.49, "PBEsol": 2.51, "RPBE": 2.24}}}], "at_the_interface": [{"defect": "Cu in place of Al, with one Al vacancy", "searched": {"PET-MAD": {"starts": 292, "forms": 334, "paths": 388}, "r²SCAN": {"forms": 30, "paths": 13, "further_tops_looked_at": 2}}, "forms": [{"form": "A", "Cu": {"height_A": -3.31, "neighbours_A": {"Rh": [2.48, 2.57, 2.57, 2.57, 2.58, 2.59, 2.6, 2.61], "Al": [2.87, 2.89, 2.9, 3.03, 3.06, 3.18]}, "next_atom_beyond_those_A": 4.13, "Voronoi_volume_A3": 13.1, "from_the_nearest_Al_site_A": 0.05, "Bader_charge_e": 0.17, "moment_muB": 0.0}, "emptiest_Al_site_before_it_was_emptied": {"height_A": -3.33, "neighbours_A": {"Rh": [2.42, 2.49, 2.55, 2.56, 2.58, 2.58, 2.61, 2.61]}, "next_atom_beyond_those_A": 2.91, "Voronoi_volume_A3": 12.9}, "nearest_atom_to_that_site_now_A": 2.25, "Cu_to_that_A": 5.15, "over_the_lowest_form_eV": {"r²SCAN": 0.0}}, {"form": "B", "Cu": {"height_A": -3.31, "neighbours_A": {"Rh": [2.5, 2.51, 2.57, 2.58, 2.59, 2.61, 2.61, 2.61], "Al": [2.87, 2.87, 2.97, 2.97, 3.09, 3.23]}, "next_atom_beyond_those_A": 3.99, "Voronoi_volume_A3": 13.1, "from_the_nearest_Al_site_A": 0.04, "Bader_charge_e": 0.17}, "emptiest_Al_site_before_it_was_emptied": {"height_A": -3.33, "neighbours_A": {"Rh": [2.42, 2.49, 2.55, 2.56, 2.58, 2.58, 2.61, 2.61]}, "next_atom_beyond_those_A": 2.91, "Voronoi_volume_A3": 12.9}, "nearest_atom_to_that_site_now_A": 2.26, "Cu_to_that_A": 5.97, "over_the_lowest_form_eV": {"r²SCAN": 0.08}}, {"form": "C", "Cu": {"height_A": -3.3, "neighbours_A": {"Rh": [2.45, 2.51, 2.56, 2.58, 2.59, 2.59, 2.6, 2.63], "Al": [2.85, 2.87, 2.95, 3.0, 3.05]}, "next_atom_beyond_those_A": 4.12, "Voronoi_volume_A3": 13.1, "from_the_nearest_Al_site_A": 0.08, "Bader_charge_e": 0.16}, "emptiest_Al_site_before_it_was_emptied": {"height_A": -3.28, "neighbours_A": {"Rh": [2.45, 2.47, 2.57, 2.57, 2.58, 2.58, 2.58, 2.58], "Al": [2.93, 2.94, 2.97, 2.99, 3.12, 3.13]}, "next_atom_beyond_those_A": 3.95, "Voronoi_volume_A3": 12.9}, "nearest_atom_to_that_site_now_A": 2.26, "Cu_to_that_A": 2.99, "over_the_lowest_form_eV": {"r²SCAN": 0.48}}, {"form": "D", "Cu": {"height_A": -1.12, "neighbours_A": {"O": [2.02]}, "next_atom_beyond_those_A": 2.55, "Voronoi_volume_A3": 13.1, "from_the_nearest_Al_site_A": 0.12, "Bader_charge_e": 0.3, "moment_muB": 0.07}, "emptiest_Al_site_before_it_was_emptied": {"height_A": -3.27, "neighbours_A": {"Rh": [2.48, 2.52, 2.53, 2.55, 2.55, 2.59, 2.6, 2.62], "Al": [2.9, 2.95, 2.96, 3.07, 3.08, 3.19]}, "next_atom_beyond_those_A": 4.13, "Voronoi_volume_A3": 13.1}, "nearest_atom_to_that_site_now_A": 2.29, "Cu_to_that_A": 3.01, "over_the_lowest_form_eV": {"r²SCAN": 0.53}}, {"form": "E", "Cu": {"height_A": -3.34, "neighbours_A": {"Rh": [2.45, 2.53, 2.55, 2.57, 2.59, 2.59, 2.6, 2.6], "Al": [2.84, 2.84, 2.95, 3.08, 3.09]}, "next_atom_beyond_those_A": 3.94, "Voronoi_volume_A3": 13.1, "from_the_nearest_Al_site_A": 0.06, "Bader_charge_e": 0.14}, "emptiest_Al_site_before_it_was_emptied": {"height_A": -3.22, "neighbours_A": {"Rh": [2.44, 2.47, 2.57, 2.57, 2.59, 2.6, 2.6, 2.61], "Al": [2.96, 2.96, 2.96, 2.99, 3.02, 3.08]}, "next_atom_beyond_those_A": 4.2, "Voronoi_volume_A3": 13.0}, "nearest_atom_to_that_site_now_A": 2.28, "Cu_to_that_A": 3.0, "over_the_lowest_form_eV": {"r²SCAN": 0.71}}, {"form": "F", "Cu": {"height_A": -3.3, "neighbours_A": {"Rh": [2.49, 2.53, 2.56, 2.56, 2.57, 2.6, 2.6, 2.64], "Al": [2.86, 2.87, 2.91, 3.03, 3.26]}, "next_atom_beyond_those_A": 4.1, "Voronoi_volume_A3": 13.3, "from_the_nearest_Al_site_A": 0.05, "Bader_charge_e": 0.13, "moment_muB": 0.01}, "emptiest_Al_site_before_it_was_emptied": {"height_A": -1.02, "neighbours_A": {"O": [1.86]}, "next_atom_beyond_those_A": 2.58, "Voronoi_volume_A3": 13.0}, "nearest_atom_to_that_site_now_A": 1.77, "Cu_to_that_A": 3.07, "over_the_lowest_form_eV": {"r²SCAN": 0.74}}], "main_hops": [{"hop": 1, "between_forms": ["one that isn't listed", "one that isn't listed"], "atoms_that_move_A": [["Cu", 3.11]], "Cu_at_the_top": {"height_A": -2.0, "neighbours_A": {"Rh": [2.33, 2.34, 2.4, 2.46]}, "next_atom_beyond_those_A": 3.08, "Voronoi_volume_A3": 17.6, "Bader_charge_e": 0.19}, "top_over_the_lowest_form_eV": {"r²SCAN": 2.67}}, {"hop": 2, "between_forms": ["one that isn't listed", "one that isn't listed"], "atoms_that_move_A": [["Cu", 3.03]], "Cu_at_the_top": {"height_A": -2.08, "neighbours_A": {"Rh": [2.36, 2.36, 2.39, 2.46]}, "next_atom_beyond_those_A": 2.94, "Voronoi_volume_A3": 17.1, "Bader_charge_e": 0.2, "moment_muB": 0.02}, "top_over_the_lowest_form_eV": {"r²SCAN": 2.7}}, {"hop": 3, "between_forms": ["F", "D"], "atoms_that_move_A": [["Cu", 3.01]], "Cu_at_the_top": {"height_A": -1.96, "neighbours_A": {"Rh": [2.33, 2.34, 2.35, 2.58]}, "next_atom_beyond_those_A": 2.89, "Voronoi_volume_A3": 17.0, "Bader_charge_e": 0.2, "moment_muB": 0.0}, "top_over_its_two_ends_eV": {"r²SCAN": [2.01, 2.22]}, "top_over_the_lowest_form_eV": {"r²SCAN": 2.75}}, {"hop": 4, "between_forms": ["C", "E"], "atoms_that_move_A": [["Cu", 2.99]], "Cu_at_the_top": {"height_A": -2.83, "neighbours_A": {"Rh": [2.31, 2.31, 2.35, 2.57]}, "next_atom_beyond_those_A": 3.05, "Voronoi_volume_A3": 17.3, "Bader_charge_e": 0.21, "moment_muB": 0.04}, "top_over_its_two_ends_eV": {"r²SCAN": [2.5, 2.28]}, "top_over_the_lowest_form_eV": {"r²SCAN": 2.98}}], "lowest_route_along_[001]": {"hops_in_a_repeat": 35, "repeat_A": {"[001]": 14.89, "[1-10]": 0.0}, "highest_hop": 4, "migration_barrier_eV": {"r²SCAN": 2.98, "PBEsol": 3.07, "RPBE": 2.8}}, "lowest_route_along_[1-10]": {"hops_in_a_repeat": 16, "repeat_A": {"[001]": 0.0, "[1-10]": 8.42}, "highest_hop": 3, "migration_barrier_eV": {"r²SCAN": 2.75, "PBEsol": 2.89, "RPBE": 2.5}}}], "result": {"in the perfect crystal": {"migration_barrier_eV": {"r²SCAN": 2.49, "PBEsol": 2.51, "RPBE": 2.24}}, "along [001]": {"migration_barrier_eV": {"r²SCAN": 2.98, "PBEsol": 3.07, "RPBE": 2.8}}, "along [1-10]": {"migration_barrier_eV": {"r²SCAN": 2.75, "PBEsol": 2.89, "RPBE": 2.5}}, "easiest_top_over_the_lowest_state_in_the_perfect_crystal_eV": {"r²SCAN": 4.88, "PBEsol": 4.93, "RPBE": 4.48}, "easiest_direction_less_the_perfect_crystal_eV": {"r²SCAN": 0.26, "PBEsol": 0.38, "RPBE": 0.26}, "with_the_segregation_energy_counted": {"about": "That difference plus the segregation energy is the change in the activation energy of the flux that this defect carries, while it's dilute and in equilibrium with the perfect crystal. A strongly bound one soon fills its sites, and then gains less. Another defect may carry more.", "easiest_direction_less_the_perfect_crystal_eV": {"r²SCAN": 2.39, "PBEsol": 2.42, "RPBE": 2.24}, "agreement": "The methods agree on the sign. In r²SCAN, PBEsol and RPBE that flux has a higher activation energy along the interface. They span 0.18 eV, or 7% of the largest."}, "log10_rates": {"about": "The common logarithm of (kT/h) exp(−E/kT), per second, with that migration barrier as E. The prefactor is assumed, and entropies and correlation are left out, so it may be off by a few powers of ten. It's for a defect that is already there.", "at_100_C": {"easiest direction": {"r²SCAN": -24.3, "PBEsol": -26.1, "RPBE": -20.9, "spread": 5.2}, "perfect crystal": {"r²SCAN": -20.7, "PBEsol": -21.0, "RPBE": -17.4, "spread": 3.6}}, "at_400_C": {"easiest direction": {"r²SCAN": -7.4, "PBEsol": -8.5, "RPBE": -5.6, "spread": 2.9}, "perfect crystal": {"r²SCAN": -5.5, "PBEsol": -5.6, "RPBE": -3.6, "spread": 2.0}}}}, "structures": {"of": "Cu in place of Al, with one Al vacancy, at the interface, relaxed in r²SCAN", "cell_A": [[0.0, 8.4245, 0.0], [-14.8926, 0.0, 0.0], [0.5693, 0.2004, 23.4122]], "interface_at_z_A": 11.71, "symbols": "Rh Rh Rh Rh Rh Rh Rh Rh Rh Rh Si Si Si Si Si Si O O O O O O O O O O O O Al Al Al Al Al Al Al Al Al Al Rh Rh Rh Rh Rh Rh Rh Rh Rh Rh Rh Rh Rh Rh Rh Rh Rh Rh Rh Rh Rh Rh Rh Rh Rh Rh Rh Rh Rh Rh Rh Rh Rh Rh Rh Rh Rh Rh Rh Rh Rh Rh Rh Rh Rh Rh Rh Rh Rh Rh O O O O O O O O O O O O Si Si Si Si Si Si O O O O O O O O O O O O Si Si Si Si Si Si O O O O O O O O O O O O Si Si Si Si Si Si O O O O O O O O O O O O Si Si Si Si Si Si O O O O O O O O O O O O Rh Al Al Al Al Al Al Al Al Al Al Al Al Al Al Al Al Al Al Al Al Al Al Al Al Al Al Al Al Al Al Al Al Al Al Al Al Al Al Al Al Al Al Al Al Al Al Al Al Al Cu", "lowest_form_A": [[3.17, -7.26, 0.22], [3.1, -3.17, 0.22], [6.03, -7.34, 0.19], [6.08, -2.98, 0.19], [9.06, -7.19, 0.19], [9.14, -3.03, 0.22], [12.22, -7.29, 0.12], [12.11, -3.0, 0.2], [0.2, -7.35, 0.22], [0.26, -3.02, 0.2], [14.71, -5.63, 20.79], [9.77, -5.46, 20.76], [4.69, -5.9, 20.79], [12.27, -1.31, 20.73], [7.25, -1.42, 20.7], [2.27, -1.64, 20.82], [13.47, -5.75, 21.83], [8.57, -5.67, 21.83], [3.28, -5.98, 21.59], [11.27, -1.56, 21.98], [5.92, -1.59, 21.62], [0.87, -1.76, 21.62], [10.96, -4.73, 21.54], [5.82, -5.61, 21.92], [0.83, -4.96, 21.92], [8.46, -0.96, 21.65], [3.32, -1.21, 22.04], [13.46, -0.4, 21.31], [4.72, -5.04, 0.03], [5.04, -0.74, 22.9], [8.15, -4.8, 23.32], [8.23, -0.65, 23.36], [11.28, -4.9, 23.24], [10.59, -0.75, 0.02], [14.21, -4.83, 23.27], [14.55, -0.77, 22.61], [2.4, -5.01, 22.83], [1.74, -0.86, 0.12], [3.18, -5.08, 2.19], [3.21, -0.86, 2.18], [6.17, -5.05, 2.16], [6.16, -0.84, 2.19], [9.14, -5.05, 2.16], [9.13, -0.83, 2.16], [12.12, -5.08, 2.11], [12.1, -0.83, 2.16], [0.2, -5.06, 2.13], [0.18, -0.89, 2.18], [3.18, -2.95, 4.29], [3.18, -7.16, 4.29], [6.16, -2.95, 4.28], [6.16, -7.14, 4.28], [9.14, -2.94, 4.27], [9.13, -7.15, 4.25], [12.11, -2.96, 4.24], [12.11, -7.15, 4.24], [0.18, -2.95, 4.27], [0.19, -7.18, 4.25], [3.16, -0.84, 6.34], [3.19, -5.05, 6.34], [6.15, -0.83, 6.35], [6.15, -5.04, 6.34], [9.1, -0.84, 6.31], [9.12, -5.04, 6.33], [12.12, -0.84, 6.3], [12.1, -5.06, 6.3], [0.2, -0.84, 6.31], [0.19, -5.06, 6.31], [3.18, -7.15, 8.44], [3.17, -2.96, 8.46], [6.15, -7.16, 8.46], [6.15, -2.92, 8.45], [9.12, -7.16, 8.46], [9.12, -2.94, 8.48], [12.13, -7.16, 8.39], [12.12, -2.97, 8.44], [0.21, -7.17, 8.39], [0.18, -2.96, 8.42], [3.1, -5.15, 10.39], [3.11, -0.88, 10.38], [6.16, -5.09, 10.39], [6.1, -0.89, 10.4], [9.14, -5.13, 10.4], [9.21, -0.82, 10.55], [12.14, -5.02, 10.26], [12.12, -0.94, 10.35], [14.94, -5.03, 10.19], [15.07, -0.98, 10.49], [12.36, -5.07, 13.52], [7.82, -3.78, 12.16], [2.27, -3.95, 12.18], [9.43, -0.82, 12.78], [5.05, -8.11, 12.11], [14.69, -0.44, 13.05], [10.82, -7.01, 12.49], [7.32, -6.98, 12.62], [1.52, -6.96, 12.44], [10.33, -3.36, 12.61], [4.53, -2.77, 12.49], [13.47, -2.8, 12.66], [10.41, -8.24, 13.49], [6.14, -7.84, 13.31], [0.95, -7.88, 13.62], [8.86, -3.62, 13.37], [3.43, -3.62, 13.29], [13.28, -3.84, 13.91], [14.67, -4.42, 14.48], [9.47, -5.09, 13.95], [4.16, -4.93, 13.9], [11.91, -0.61, 13.95], [6.74, -0.8, 13.9], [2.16, -0.33, 14.24], [9.99, -7.48, 14.86], [5.36, -7.14, 14.55], [15.16, -7.02, 14.81], [8.15, -2.91, 14.63], [2.7, -2.89, 14.54], [12.58, -2.92, 15.06], [14.73, -5.66, 15.52], [9.56, -6.0, 15.35], [4.62, -5.84, 15.14], [12.12, -1.44, 15.44], [7.2, -1.67, 15.16], [2.27, -1.55, 15.3], [13.28, -5.86, 16.2], [8.11, -6.01, 16.01], [3.3, -6.21, 16.01], [10.7, -1.46, 16.13], [5.86, -2.1, 15.97], [0.83, -1.72, 16.03], [10.68, -5.36, 16.32], [5.66, -5.13, 16.17], [0.9, -5.28, 16.67], [8.13, -0.88, 16.23], [3.37, -1.24, 16.42], [13.27, -0.75, 16.33], [12.06, -5.5, 17.18], [7.0, -5.41, 17.02], [2.38, -5.61, 17.19], [9.46, -1.08, 17.11], [4.83, -1.47, 17.06], [14.64, -1.21, 17.1], [12.36, -4.12, 17.96], [7.51, -4.02, 17.64], [2.96, -4.24, 17.78], [9.76, -8.11, 17.86], [5.31, -0.02, 17.58], [15.17, 0.07, 17.94], [11.91, -6.68, 18.26], [6.8, -6.45, 18.24], [2.3, -6.7, 18.38], [9.34, -2.28, 18.18], [4.72, -2.42, 18.36], [14.36, -2.43, 18.11], [10.85, -7.67, 18.97], [6.05, -7.74, 18.83], [1.28, -7.74, 19.05], [8.44, -3.45, 18.83], [3.8, -3.58, 18.99], [13.47, -3.48, 18.95], [14.43, -4.65, 19.55], [9.36, -4.63, 19.42], [4.7, -4.68, 19.72], [11.6, -0.58, 19.46], [7.08, -0.35, 19.5], [2.17, -0.48, 19.72], [10.18, -6.94, 20.23], [5.0, -7.27, 19.98], [15.32, -7.0, 20.21], [7.54, -2.86, 20.02], [2.76, -2.99, 20.11], [12.78, -2.75, 20.2], [13.55, -7.16, 10.6], [4.66, -2.95, 2.17], [4.66, -7.18, 2.18], [7.64, -2.94, 2.14], [7.62, -7.16, 2.14], [10.63, -2.96, 2.16], [10.64, -7.16, 2.09], [13.59, -2.96, 2.12], [13.6, -7.18, 2.15], [1.69, -2.98, 2.2], [1.68, -7.16, 2.18], [4.68, -0.85, 4.26], [4.66, -5.05, 4.22], [7.64, -0.84, 4.23], [7.66, -5.05, 4.23], [10.63, -0.84, 4.22], [10.64, -5.06, 4.23], [13.58, -0.86, 4.23], [13.6, -5.06, 4.2], [1.68, -0.85, 4.21], [1.66, -5.07, 4.25], [4.67, -7.16, 6.4], [4.66, -2.94, 6.4], [7.65, -7.16, 6.39], [7.65, -2.94, 6.4], [10.61, -7.18, 6.39], [10.64, -2.92, 6.42], [13.59, -7.13, 6.38], [13.58, -2.99, 6.41], [1.68, -7.16, 6.37], [1.66, -2.95, 6.39], [4.66, -5.05, 8.48], [4.63, -0.84, 8.44], [7.64, -5.05, 8.43], [7.7, -0.82, 8.52], [10.62, -5.06, 8.39], [13.63, -0.83, 8.42], [1.66, -5.06, 8.38], [1.63, -0.85, 8.46], [4.68, -2.96, 10.74], [4.61, -7.12, 10.68], [7.63, -2.85, 10.64], [7.71, -7.18, 10.9], [10.63, -2.93, 10.8], [10.78, -7.2, 10.63], [13.56, -3.02, 10.78], [13.14, -0.98, 12.54], [1.63, -3.04, 10.77], [1.52, -7.16, 10.71], [10.94, -5.18, 12.57], [10.6, -0.84, 8.39]], "top_of_the_easiest_route_A": [[3.17, -7.26, 0.22], [3.1, -3.17, 0.22], [6.03, -7.34, 0.19], [6.08, -2.98, 0.19], [9.06, -7.19, 0.19], [9.14, -3.03, 0.22], [12.22, -7.29, 0.12], [12.11, -3.0, 0.2], [0.2, -7.35, 0.22], [0.26, -3.02, 0.2], [14.71, -5.63, 20.79], [9.77, -5.46, 20.76], [4.69, -5.9, 20.79], [12.27, -1.31, 20.73], [7.25, -1.42, 20.7], [2.27, -1.64, 20.82], [13.47, -5.75, 21.83], [8.57, -5.67, 21.83], [3.28, -5.98, 21.59], [11.27, -1.56, 21.98], [5.92, -1.59, 21.62], [0.87, -1.76, 21.62], [10.96, -4.73, 21.54], [5.82, -5.61, 21.92], [0.83, -4.96, 21.92], [8.46, -0.96, 21.65], [3.32, -1.21, 22.04], [13.46, -0.4, 21.31], [4.72, -5.04, 0.03], [5.04, -0.74, 22.9], [8.15, -4.8, 23.32], [8.23, -0.65, 23.36], [11.28, -4.9, 23.24], [10.59, -0.75, 0.02], [14.21, -4.83, 23.27], [14.55, -0.77, 22.61], [2.4, -5.01, 22.83], [1.74, -0.86, 0.12], [3.18, -5.08, 2.18], [3.2, -0.86, 2.18], [6.17, -5.04, 2.16], [6.16, -0.84, 2.19], [9.13, -5.05, 2.15], [9.13, -0.82, 2.16], [12.12, -5.08, 2.11], [12.09, -0.82, 2.17], [0.19, -5.06, 2.13], [0.17, -0.88, 2.19], [3.17, -2.94, 4.28], [3.17, -7.16, 4.28], [6.16, -2.94, 4.28], [6.15, -7.13, 4.27], [9.13, -2.91, 4.26], [9.13, -7.13, 4.25], [12.1, -2.96, 4.25], [12.09, -7.14, 4.25], [0.18, -2.95, 4.28], [0.18, -7.17, 4.26], [3.16, -0.84, 6.33], [3.17, -5.04, 6.33], [6.15, -0.82, 6.35], [6.14, -5.02, 6.33], [9.11, -0.8, 6.35], [9.12, -4.98, 6.3], [12.1, -0.84, 6.33], [12.09, -5.04, 6.29], [0.2, -0.84, 6.32], [0.18, -5.06, 6.31], [3.16, -7.15, 8.42], [3.16, -2.96, 8.44], [6.13, -7.17, 8.44], [6.14, -2.9, 8.44], [9.01, -7.01, 8.32], [9.13, -2.86, 8.56], [12.09, -7.16, 8.4], [12.11, -2.98, 8.45], [0.21, -7.18, 8.42], [0.2, -2.95, 8.43], [3.11, -5.17, 10.39], [3.13, -0.9, 10.38], [6.1, -5.13, 10.37], [6.08, -0.94, 10.39], [9.16, -5.14, 10.37], [8.79, -1.09, 11.15], [12.09, -5.1, 10.37], [12.24, -1.08, 10.36], [15.03, -5.08, 10.34], [15.09, -1.01, 10.48], [12.33, -5.08, 13.48], [7.7, -3.91, 12.25], [2.25, -3.97, 12.18], [9.48, -0.9, 13.05], [5.06, -8.15, 12.11], [14.76, -0.49, 13.0], [10.86, -7.08, 12.5], [7.37, -7.08, 12.54], [1.52, -6.96, 12.43], [10.23, -3.47, 12.59], [4.51, -2.78, 12.48], [13.5, -2.84, 12.68], [10.49, -8.22, 13.55], [6.16, -7.88, 13.28], [0.97, -7.89, 13.6], [8.79, -3.72, 13.4], [3.41, -3.63, 13.29], [13.26, -3.88, 13.92], [14.66, -4.47, 14.47], [9.44, -5.16, 14.0], [4.16, -4.94, 13.9], [11.98, -0.64, 13.98], [6.75, -0.83, 13.9], [2.19, -0.33, 14.24], [10.09, -7.49, 14.96], [5.42, -7.13, 14.51], [15.15, -7.07, 14.8], [8.12, -2.97, 14.66], [2.69, -2.9, 14.53], [12.57, -2.97, 15.08], [14.73, -5.7, 15.52], [9.59, -6.03, 15.42], [4.65, -5.85, 15.13], [12.15, -1.48, 15.46], [7.21, -1.7, 15.17], [2.28, -1.55, 15.29], [13.28, -5.89, 16.21], [8.14, -6.06, 16.07], [3.34, -6.23, 16.01], [10.72, -1.49, 16.15], [5.87, -2.1, 15.99], [0.84, -1.71, 16.02], [10.69, -5.32, 16.36], [5.68, -5.14, 16.15], [0.92, -5.32, 16.65], [8.15, -0.9, 16.22], [3.38, -1.24, 16.42], [13.29, -0.79, 16.35], [12.07, -5.5, 17.2], [7.01, -5.42, 17.04], [2.4, -5.63, 17.18], [9.48, -1.09, 17.11], [4.84, -1.47, 17.07], [14.67, -1.22, 17.11], [12.39, -4.11, 17.96], [7.52, -4.02, 17.64], [2.97, -4.24, 17.77], [9.77, -8.11, 17.86], [5.31, -0.02, 17.58], [15.19, 0.07, 17.93], [11.92, -6.68, 18.28], [6.78, -6.43, 18.27], [2.32, -6.7, 18.38], [9.34, -2.27, 18.19], [4.72, -2.42, 18.37], [14.4, -2.43, 18.14], [10.85, -7.67, 18.98], [6.04, -7.74, 18.84], [1.29, -7.74, 19.05], [8.44, -3.45, 18.83], [3.79, -3.58, 18.99], [13.49, -3.48, 18.96], [14.45, -4.65, 19.55], [9.36, -4.63, 19.42], [4.7, -4.69, 19.72], [11.6, -0.58, 19.46], [7.07, -0.35, 19.5], [2.18, -0.48, 19.72], [10.17, -6.95, 20.23], [4.99, -7.28, 19.99], [15.33, -7.0, 20.21], [7.54, -2.86, 20.02], [2.76, -2.99, 20.1], [12.79, -2.75, 20.2], [13.46, -7.24, 10.64], [4.66, -2.94, 2.17], [4.66, -7.17, 2.17], [7.64, -2.93, 2.14], [7.61, -7.16, 2.14], [10.62, -2.95, 2.16], [10.63, -7.15, 2.09], [13.59, -2.95, 2.12], [13.6, -7.18, 2.15], [1.68, -2.97, 2.2], [1.68, -7.16, 2.17], [4.68, -0.84, 4.26], [4.66, -5.04, 4.22], [7.65, -0.83, 4.25], [7.65, -5.03, 4.22], [10.62, -0.83, 4.24], [10.61, -5.04, 4.2], [13.56, -0.85, 4.25], [13.6, -5.06, 4.19], [1.68, -0.85, 4.21], [1.67, -5.06, 4.22], [4.66, -7.15, 6.38], [4.66, -2.94, 6.38], [7.61, -7.14, 6.34], [7.66, -2.9, 6.41], [10.6, -7.17, 6.38], [10.61, -2.88, 6.44], [13.57, -7.17, 6.37], [13.56, -2.94, 6.39], [1.68, -7.16, 6.37], [1.67, -2.95, 6.38], [4.65, -5.05, 8.45], [4.63, -0.82, 8.43], [7.61, -4.97, 8.42], [7.75, -0.77, 8.58], [10.61, -5.03, 8.41], [13.58, -5.07, 8.38], [13.63, -0.82, 8.41], [1.66, -5.06, 8.41], [1.66, -0.85, 8.46], [4.65, -3.0, 10.74], [4.6, -7.17, 10.68], [7.54, -3.08, 10.66], [7.68, -7.16, 10.79], [10.59, -2.94, 10.81], [13.57, -3.12, 10.82], [13.19, -1.03, 12.56], [1.66, -3.02, 10.76], [1.58, -7.23, 10.71], [10.85, -5.32, 12.62], [10.26, 0.04, 9.75]]}, "notes_on_the_results": {"doubts": ["At the interface a lone Al vacancy's lowest route passes through antisites in r²SCAN. Those weren't sought systematically beside the guest, so the guest's barrier may be too high, and its values don't compare with that vacancy's."]}, "run_times": ["search for forms and paths on the learned potential PET-MAD (223 atoms): 21,235 s on 16 vCPUs (AMD EPYC 9755).", "r²SCAN relaxations of forms, paths and saddles in the DFT code, 13 runs (223 atoms): 14 to 175 s each on one H100.", "force constants on the learned potential PET-MAD, from which DFT's optimiser starts, 11 runs (223 atoms): 90 to 597 s each on 8 vCPUs (AMD EPYC 9755).", "search for forms and paths on the learned potential PET-MAD, 10 runs (127 to 223 atoms): 2 to 1,062 s each on 8 vCPUs (AMD EPYC 9755, Intel Xeon).", "r²SCAN single point, with a search for lower electronic states, in the DFT code, 19 runs (127 to 432 atoms): 33 to 149 s each on one H100.", "PBEsol stresses of the perfect crystal, for its lattice, in the DFT code (2 atoms): 10 s on 16 vCPUs (AMD EPYC).", "PBEsol single point, with a search for lower electronic states, in the DFT code, 7 runs (127 to 223 atoms): 22 to 36 s each on one H100.", "RPBE stresses of the perfect crystal, for its lattice, in the DFT code (2 atoms): 8 s on 16 vCPUs (AMD EPYC).", "RPBE single point, with a search for lower electronic states, in the DFT code, 8 runs (127 to 224 atoms): 24 to 44 s each on one H100.", "PBEsol single point, with a search for lower electronic states, in the DFT code, 2 runs (128 to 224 atoms): 127 to 582 s each on 16 vCPUs (AMD EPYC).", "RPBE single point, with a search for lower electronic states, in the DFT code, in which at least one calculation stopped for want of memory (224 atoms): 576 s on 16 vCPUs (AMD EPYC).", "r²SCAN relaxations of forms, paths and saddles in the DFT code, 6 runs (127 atoms): 317 to 723 s each on 8 vCPUs (AMD EPYC 9755).", "r²SCAN single point, with a search for lower electronic states, in the DFT code (128 atoms): 35 s on one H200.", "RPBE single point, with a search for lower electronic states, in the DFT code (128 atoms): 123 s on 16 vCPUs (AMD EPYC).", "r²SCAN relaxation (127 atoms): 149 s on 8 vCPUs (AMD EPYC 9755).", "r²SCAN single point, with a search for lower electronic states, in the DFT code (128 atoms): 207 s on 16 vCPUs (AMD EPYC).", "r²SCAN relaxation (431 atoms): 21 s on one H100."]}